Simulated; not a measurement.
{"material": "amorphous SiO₂/largely crystalline HfO₂ with an oxide layer of 50% Ba and 50% Tl", "family": "dipole layers between amorphous silica and largely crystalline hafnia", "design": {"dopant": "Tl", "codopant": "Ba", "share": 50}, "added_cations_1e14_per_cm2": {"Ba": 3.63, "Tl": 3.63}, "method": "Learned potentials made this structure. NEP89 quenched the two films, and PET-MAD relaxed them, and then, with every mass set to 25 u, melted the middle of the stack at 5000 K, held it at 3200 K for 4.5 ps, cooled it to 1400 K in 9 ps and then to 100 K, and relaxed it. r²SCAN at 500 eV (PAW, Γ point, dipole correction) then relaxed it for up to 12 steps, towards 0.12 eV/Å. Atoms tagged 0 stayed where the potentials put them, and those tagged 2 moved as one body. The undoped stacks' and crystalline oxides' values were calculated beforehand in the DFT code, with the same PAW files. A threshold shift is the vacuum step of a blank, which is the same stack with a layer of HfO₂, less this stack's.", "check_against_measurements": "This method missed its check: for six elements, differences between mean shifts were 0.32 V off, where 0.25 was allowed and predicting no change gives 0.44. That supports a large change's direction, and not its size. The other quantities are unchecked. No measured shift was compared for Ba. No measured shift was compared for Tl.", "limits": "There is no silicon channel, gate metal or fixed charge, and the layer was put at the interface by hand. The potentials have no explicit long-range electrostatics. PET-MAD's energies favour large dipoles more than r²SCAN's do, so it probably exaggerates differences between layers. The slab's free faces can set its gap. The melt's height is fixed by an assumed volume for each oxide, which the added thickness mostly repeats.", "note": "This is one small glass. Its step scatters from glass to glass by 0.6 to 1.2 V, depending on the layer, so only the mean of many is a prediction. A state's shares are as the DFT code divides it among the atoms, and another division would give other shares.", "zero_of_the_shifts": "The blank only adds HfO₂ to HfO₂, which should shift nothing, yet its vacuum step lies 0.26 ± 0.05 V from that of the stack with no layer, for an unknown cause. So the zero of these shifts is unsure by about that much, and those from the blank were mostly more negative than the measured ones.", "threshold_shift_of_all_cells_V": {"mean": -1.198, "standard_error": 0.087, "cells": 123, "mean_from_the_stack_with_no_layer": -0.944}, "r2SCAN": {"vacuum_step_hafnia_less_silica_eV": 0.107, "slab_gap_eV": 3.69, "highest_filled_state_shares": {"Si": 0.0, "O": 0.95, "Hf": 0.05, "Ba": 0.0, "Tl": 0.0}, "lowest_empty_state_shares": {"Si": 0.01, "O": 0.33, "Hf": 0.02, "Ba": 0.14, "Tl": 0.49}, "threshold_shift_V": -2.082, "largest_force_left_eV_per_angstrom": 0.096, "dopants": {"Ba": {"effective_coordination_number": 5.15, "oxygen_bond_angstrom": 2.692, "share_of_its_oxygens_on_Si": 0.43, "share_of_its_oxygens_on_Hf": 0.71}, "Tl": {"effective_coordination_number": 3.44, "oxygen_bond_angstrom": 2.617, "share_of_its_oxygens_on_Si": 0.87, "share_of_its_oxygens_on_Hf": 0.27}}, "Si_O_Si_bridges": 42, "oxygens_on_one_Si": 12, "O_O_bonds": 0}, "structure_from_the_learned_potentials": {"cell_angstrom": [10.5, 10.5, 30.0], "elements": "Si Si O O O Si O Si Si O O Si O O Si O O O O O O Si O O Si Si Si Si O O O Si O O O O Si O Si O O O O O Si O O O Si O O Si O Si O O Si O O O Si O Si O O O O O Si O Si O O O O Hf O Hf O Hf O O Hf O Hf Hf O O Hf O O O Hf O Hf O Hf O O O Hf O Hf O Hf Hf O Hf O O O O O O O O O O O O Hf O O O O Hf Hf O O Hf O O O Hf Hf Hf O Hf O O Hf O O O Ba O Tl O O Tl Ba O Ba Tl Ba O Tl O", "tags": "01101100010001111011011010111101100111011111110010010011101000001100010021211111222212222112121221111122111221211121212122121212122221222111221111111111111111", "positions_angstrom": [[5.265, 9.789, 6.493], [7.352, 5.906, 9.452], [3.434, 6.758, 12.19], [4.364, 3.748, 6.898], [6.756, 2.374, 10.965], [3.071, 7.948, 11.211], [2.082, 4.79, 7.549], [4.171, 7.804, 8.507], [0.012, 1.104, 7.22], [3.07, 1.272, 12.733], [4.382, 6.175, 8.226], [0.307, 8.926, 6.229], [2.952, 1.602, 7.703], [7.405, 3.78, 13.059], [8.384, 0.239, 14.302], [5.321, 2.227, 13.32], [5.515, 3.4, 17.364], [5.263, 8.869, 7.871], [9.864, 3.843, 11.91], [7.461, 9.938, 15.339], [6.665, 4.502, 9.019], [2.339, 0.205, 11.784], [1.802, 2.936, 9.449], [0.81, 10.486, 6.332], [9.027, 2.64, 15.7], [8.231, 9.89, 6.466], [0.252, 9.469, 13.229], [0.282, 7.581, 10.92], [4.947, 4.241, 10.985], [9.558, 3.648, 14.548], [0.596, 0.721, 8.718], [4.356, 0.956, 13.687], [8.387, 5.357, 10.593], [3.448, 6.298, 5.857], [4.139, 8.991, 5.567], [9.473, 1.128, 15.195], [8.943, 4.41, 13.215], [8.704, 5.943, 13.384], [2.056, 1.378, 9.036], [0.77, 0.108, 12.136], [9.523, 8.168, 10.048], [1.71, 8.023, 10.31], [6.49, 7.046, 10.138], [5.224, 10.076, 13.599], [9.892, 4.802, 10.577], [5.708, 0.823, 17.038], [1.498, 8.148, 5.438], [10.365, 4.466, 9.025], [6.774, 2.369, 12.598], [6.758, 9.815, 5.807], [2.825, 8.132, 7.648], [5.872, 3.42, 9.99], [8.307, 6.558, 8.318], [2.994, 7.885, 6.041], [4.166, 8.228, 10.045], [2.708, 0.568, 10.248], [6.532, 2.173, 17.13], [8.932, 0.849, 6.857], [9.174, 9.65, 13.441], [9.318, 9.075, 5.54], [3.603, 5.219, 7.118], [0.397, 2.699, 7.11], [4.455, 2.186, 7.505], [5.073, 0.924, 6.668], [0.742, 2.165, 19.352], [0.411, 5.984, 10.954], [5.297, 2.321, 8.904], [10.45, 8.149, 7.647], [1.056, 3.74, 8.218], [3.04, 9.292, 12.136], [9.045, 8.014, 8.477], [8.076, 9.159, 7.899], [2.074, 5.763, 24.503], [0.606, 9.971, 18.696], [9.07, 5.763, 24.499], [5.515, 8.497, 18.962], [7.126, 9.734, 18.829], [3.786, 6.125, 20.511], [0.748, 7.251, 18.642], [7.362, 0.514, 20.328], [9.063, 2.954, 24.559], [2.069, 0.512, 24.509], [0.321, 1.804, 24.137], [0.325, 0.551, 22.553], [9.131, 3.361, 19.208], [9.076, 9.642, 23.039], [9.075, 0.514, 24.51], [0.32, 3.277, 22.75], [3.822, 7.053, 24.135], [5.524, 4.691, 20.96], [5.531, 7.216, 20.631], [5.571, 8.203, 24.562], [7.292, 6.077, 20.332], [5.567, 0.512, 24.495], [2.084, 8.581, 19.293], [7.33, 0.546, 22.552], [2.073, 4.39, 23.031], [9.172, 4.599, 20.914], [2.069, 4.709, 20.841], [8.99, 1.808, 20.454], [5.495, 3.389, 19.432], [0.216, 4.703, 18.892], [9.067, 4.388, 23.033], [7.308, 5.799, 22.553], [0.26, 6.112, 20.381], [3.98, 0.594, 20.445], [9.065, 9.859, 20.885], [5.565, 4.393, 23.035], [2.074, 2.955, 24.56], [9.009, 7.082, 20.221], [2.072, 8.205, 24.561], [5.148, 8.39, 16.751], [2.071, 10.121, 20.877], [3.563, 2.241, 19.396], [7.326, 8.523, 22.75], [5.731, 1.79, 20.608], [5.567, 5.761, 24.513], [7.355, 4.43, 19.138], [3.81, 0.544, 22.547], [6.79, 6.974, 18.485], [5.572, 9.634, 23.032], [5.564, 2.953, 24.56], [2.048, 7.315, 20.856], [3.823, 8.519, 22.742], [5.559, 9.808, 20.86], [3.817, 1.804, 24.129], [2.091, 3.632, 19.005], [3.819, 3.267, 22.734], [9.654, 2.995, 17.12], [7.321, 7.052, 24.137], [0.325, 8.523, 22.74], [0.326, 5.8, 22.548], [7.314, 3.273, 22.74], [0.174, 0.528, 20.389], [0.325, 7.057, 24.131], [2.073, 9.641, 23.033], [3.826, 5.796, 22.551], [5.494, 9.957, 15.689], [3.763, 9.86, 18.878], [3.665, 7.328, 18.791], [7.317, 1.806, 24.131], [9.077, 8.203, 24.562], [7.408, 2.55, 15.81], [3.938, 4.751, 19.016], [6.236, 6.188, 12.467], [2.168, 3.725, 17.051], [0.523, 5.356, 16.455], [1.103, 9.477, 14.581], [7.381, 2.024, 18.534], [2.776, 4.236, 12.038], [9.022, 8.357, 17.871], [7.693, 1.173, 13.174], [1.597, 1.114, 16.54], [2.641, 7.709, 14.526], [4.623, 5.752, 16.848], [3.842, 0.806, 15.215], [6.537, 9.64, 10.443], [0.331, 8.037, 12.466]]}, "structure_after_r2SCAN": {"cell_angstrom": [10.5, 10.5, 30.0], "elements": "Si Si O O O Si O Si Si O O Si O O Si O O O O O O Si O O Si Si Si Si O O O Si O O O O Si O Si O O O O O Si O O O Si O O Si O Si O O Si O O O Si O Si O O O O O Si O Si O O O O Hf O Hf O Hf O O Hf O Hf Hf O O Hf O O O Hf O Hf O Hf O O O Hf O Hf O Hf Hf O Hf O O O O O O O O O O O O Hf O O O O Hf Hf O O Hf O O O Hf Hf Hf O Hf O O Hf O O O Ba O Tl O O Tl Ba O Ba Tl Ba O Tl O", "tags": "01101100010001111011011010111101100111011111110010010011101000001100010021211111222212222112121221111122111221211121212122121212122221222111221111111111111111", "positions_angstrom": [[5.265, 9.789, 6.493], [7.346, 5.905, 9.451], [3.304, 6.837, 12.168], [4.364, 3.748, 6.898], [6.884, 2.453, 10.966], [3.032, 8.071, 11.224], [2.082, 4.79, 7.549], [4.171, 7.804, 8.507], [0.012, 1.104, 7.22], [3.248, 1.44, 12.695], [4.382, 6.175, 8.226], [0.307, 8.926, 6.229], [2.952, 1.602, 7.703], [7.576, 3.944, 13.041], [8.68, 0.756, 14.577], [5.542, 2.406, 13.306], [5.745, 4.335, 17.58], [5.263, 8.869, 7.871], [10.012, 4.141, 11.981], [7.625, 10.656, 15.624], [6.665, 4.502, 9.019], [2.495, 0.312, 11.837], [1.801, 2.938, 9.44], [0.81, 10.486, 6.332], [9.236, 3.323, 15.893], [8.231, 9.89, 6.466], [0.446, 9.563, 13.393], [0.189, 7.808, 10.965], [4.946, 4.216, 10.972], [9.701, 4.244, 14.633], [0.596, 0.721, 8.718], [4.448, 1.288, 13.78], [8.39, 5.359, 10.57], [3.448, 6.298, 5.857], [4.139, 8.991, 5.567], [9.659, 1.792, 15.418], [9.022, 4.748, 13.224], [8.581, 6.25, 13.235], [2.056, 1.378, 9.036], [0.954, 0.198, 12.28], [9.438, 8.314, 10.032], [1.627, 8.346, 10.448], [6.462, 7.039, 10.122], [5.208, 10.36, 13.946], [9.934, 4.949, 10.555], [5.791, 1.772, 17.221], [1.498, 8.148, 5.438], [10.365, 4.466, 9.025], [6.998, 2.508, 12.602], [6.758, 9.815, 5.807], [2.825, 8.132, 7.648], [5.902, 3.41, 9.993], [8.307, 6.558, 8.318], [2.994, 7.885, 6.041], [4.116, 8.219, 10.03], [2.74, 0.628, 10.263], [6.707, 3.062, 17.352], [8.932, 0.849, 6.857], [9.567, 10.039, 14.057], [9.318, 9.075, 5.54], [3.603, 5.219, 7.118], [0.397, 2.699, 7.11], [4.455, 2.186, 7.505], [5.073, 0.924, 6.668], [0.955, 3.154, 19.643], [0.388, 6.223, 10.79], [5.297, 2.321, 8.904], [10.45, 8.149, 7.647], [1.056, 3.74, 8.218], [3.287, 9.421, 12.122], [9.045, 8.014, 8.477], [8.076, 9.159, 7.899], [2.258, 6.761, 24.776], [0.803, 10.951, 18.984], [9.254, 6.761, 24.772], [5.702, 9.486, 19.319], [7.309, 10.708, 19.105], [3.984, 7.098, 20.79], [0.946, 8.206, 18.94], [7.555, 1.494, 20.594], [9.247, 3.952, 24.832], [2.253, 1.51, 24.782], [0.505, 2.802, 24.41], [0.509, 1.549, 22.826], [9.32, 4.313, 19.424], [9.26, 10.64, 23.312], [9.259, 1.512, 24.784], [0.504, 4.275, 23.024], [4.006, 8.051, 24.408], [5.722, 5.647, 21.214], [5.735, 8.187, 20.954], [5.755, 9.201, 24.835], [7.489, 7.019, 20.615], [5.751, 1.51, 24.768], [2.269, 9.54, 19.6], [7.514, 1.544, 22.826], [2.257, 5.388, 23.305], [9.351, 5.562, 21.157], [2.25, 5.7, 21.102], [9.175, 2.794, 20.688], [5.677, 4.354, 19.668], [0.38, 5.667, 19.115], [9.251, 5.386, 23.306], [7.492, 6.797, 22.826], [0.436, 7.078, 20.65], [4.155, 1.588, 20.721], [9.251, 10.856, 21.153], [5.749, 5.39, 23.309], [2.258, 3.953, 24.833], [9.19, 8.053, 20.505], [2.256, 9.203, 24.834], [5.322, 9.348, 17.145], [2.258, 11.105, 21.157], [3.73, 3.216, 19.634], [7.51, 9.521, 23.023], [5.912, 2.769, 20.845], [5.751, 6.759, 24.787], [7.548, 5.384, 19.366], [3.994, 1.542, 22.821], [6.963, 7.936, 18.793], [5.756, 10.632, 23.305], [5.748, 3.951, 24.833], [2.231, 8.294, 21.16], [4.007, 9.517, 23.015], [5.73, 10.797, 21.129], [4.001, 2.801, 24.402], [2.274, 4.65, 19.28], [4.003, 4.265, 23.007], [9.882, 3.787, 17.282], [7.505, 8.05, 24.41], [0.509, 9.521, 23.013], [0.51, 6.798, 22.821], [7.498, 4.271, 23.014], [0.362, 1.512, 20.669], [0.509, 8.055, 24.404], [2.257, 10.639, 23.307], [4.01, 6.794, 22.824], [5.671, 10.784, 15.979], [3.931, 10.865, 19.15], [3.87, 8.316, 19.118], [7.501, 2.804, 24.404], [9.261, 9.201, 24.836], [7.613, 3.308, 16.017], [4.137, 5.73, 19.269], [6.106, 6.151, 12.488], [2.372, 4.642, 17.32], [0.695, 6.168, 16.612], [1.542, 9.322, 14.513], [7.566, 2.937, 18.749], [2.717, 4.291, 11.991], [9.222, 9.32, 18.168], [7.99, 1.394, 13.236], [2.106, 2.077, 17.107], [3.422, 8.158, 14.446], [5.078, 6.775, 17.173], [3.96, 1.518, 15.297], [6.581, 9.589, 10.432], [0.041, 8.264, 12.488]]}, "run_times": ["melt and quench of 2 cells with the learned potential PET-MAD, 64 runs (158 atoms): 1,939 to 5,186 s each on 4 vCPUs (AMD EPYC, Intel Xeon).", "r²SCAN relaxation, 123 runs (158 atoms): 122 to 1,612 s each on 16 vCPUs (AMD EPYC, Intel Xeon).", "HSE06 single point, 4 runs (158 atoms): 371 to 1,193 s each on 16 vCPUs (AMD EPYC, Intel Xeon)."]}